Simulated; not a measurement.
{"formula": "MgNi3Sn2", "space_group": "P6/mmm", "property": "Mössbauer parameters", "of": {"nucleus": "119Sn"}, "method": {"name": "r²SCAN", "program": "dft", "known_error": "In our tests its isomer shifts missed 27 measured ones by 0.12 mm/s on average, and its splittings were typically a quarter off, and too large for tin(II)."}, "notes": ["The parameters are for atoms at rest. Velocities are for the γ ray of 23.87 keV. The splitting has the sign of eQVzz, for the excited level's tabulated quadrupole moment Q of −132 mb (Stone, IAEA, INDC(NDS)-0833, 2021).", "The isomer shift is against CaSnO₃ or SnO₂, from the density at the nucleus by a straight line that is fitted to the measured shifts of 27 sites. How well it ranks similar crystals hasn't been tested.", "Spin–orbit coupling is left out, which can move the gradients at and beside Sn. In our tests it moved some heavy elements' by next to nothing, and Bi's in Bi₂Se₃ by over half."], "structure": {"cell": {"a": 5.364, "c": 4.026}, "sites": [["Mg", "1a", 0, 0, 0], ["Ni", "3g", 0.5, 0, 0.5], ["Sn", "2c", "1/3", "2/3", 0]], "relaxed_in": "r²SCAN", "starting_structure": "a guess, made by putting other elements into a known structure and scaling its cell"}, "values": {"sites": {"Sn": {"isomer_shift_mm_per_s": 1.59, "quadrupole_splitting_mm_per_s": 1.81, "Vzz_1e21_V_per_m2": -21.9, "asymmetry": 0, "Vzz_axis": "along c"}}}, "ground_state": {"method": "r²SCAN", "program": "dft", "energy_above_hull_meV_per_atom": 234, "magnetic_order": "none"}, "notes_on_the_results": {"notes": ["By Löwdin's projections, Sn's valence shell holds 1.47 s and 3.28 p electrons, of which the p orbital along the axis of Vzz holds 1.20 electrons, and the two across it 1.04 each on average. These counts move charge from anions to cations, so they compare only between sites with like neighbours, and to about 0.03 electron. In our tests an imbalance of under 0.2 electron followed the gradient poorly. In a few test crystals an s electron was worth about +3.6 mm/s of shift, and a p electron −0.4."]}, "run_times": {"this_property": ["r²SCAN single point with electric field gradients, 2 runs (6 atoms): 24 s (2,304 k-points) and 41 s (4,500 k-points) on 4 vCPUs (AMD EPYC).", "r²SCAN single point (6 atoms, 972 k-points): 16 s on 4 vCPUs (AMD EPYC).", "Together these used 5.4 vCPU-minutes."]}}